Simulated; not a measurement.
{"material": "amorphous SiO₂/largely crystalline HfO₂ with an oxide layer of 75% Eu and 25% Rb", "family": "dipole layers between amorphous silica and largely crystalline hafnia", "design": {"dopant": "Rb", "codopant": "Eu", "share": 75}, "added_cations_1e14_per_cm2": {"Eu": 5.44, "Rb": 1.81}, "method": "Learned potentials made this structure. NEP89 quenched the two films, and PET-MAD relaxed them, and then, with every mass set to 25 u, melted the middle of the stack at 5000 K, held it at 3200 K for 4.5 ps, cooled it to 1400 K in 9 ps and then to 100 K, and relaxed it. r²SCAN in VASP at 420 eV (PAW, Γ point, dipole correction) then relaxed it for up to 12 steps, towards 0.12 eV/Å. Atoms tagged 0 stayed where the potentials put them, and those tagged 2 moved as one body. A threshold shift is the vacuum step of a blank, which is the same stack with a layer of HfO₂, less this stack's. The learned potential is poor for open 4f shells, so it melted Y in place of Eu, and only the DFT relaxation tells the two apart. There Eu is trivalent, with its 4f electrons held in the core, so their levels are left out of the gap. Our DFT code has no PAW file of Eu, Gd or Yb with 4f in the core, so VASP calculated these cells. The undoped ones are our DFT code's.", "check_against_measurements": "This method missed its check: for six elements, differences between mean shifts were 0.32 V off, where 0.25 was allowed and predicting no change gives 0.44. That supports a large change's direction, and not its size. The other quantities are unchecked. No measured shift was compared for Eu. No measured shift was compared for Rb.", "limits": "There is no silicon channel, gate metal or fixed charge, and the layer was put at the interface by hand. The potentials have no explicit long-range electrostatics. PET-MAD's energies favour large dipoles more than r²SCAN's do, so it probably exaggerates differences between layers. The slab's free faces can set its gap. The melt's height is fixed by an assumed volume for each oxide, which the added thickness mostly repeats.", "note": "This is one small glass. Its step scatters from glass to glass by 0.6 to 1.2 V, depending on the layer, so only the mean of many is a prediction. A state's shares are of its weight inside VASP's PAW spheres, and another division would give other shares.", "zero_of_the_shifts": "The blank only adds HfO₂ to HfO₂, which should shift nothing, yet its vacuum step lies 0.26 ± 0.05 V from that of the stack with no layer, for an unknown cause. So the zero of these shifts is unsure by about that much, and those from the blank were mostly more negative than the measured ones.", "threshold_shift_of_all_cells_V": {"mean": -0.809, "standard_error": 0.083, "cells": 127, "mean_from_the_stack_with_no_layer": -0.547}, "r2SCAN": {"vacuum_step_hafnia_less_silica_eV": -0.941, "slab_gap_eV": 4.065, "highest_filled_state_shares": {"Si": 0.0, "O": 0.87, "Hf": 0.06, "Eu": 0.07, "Rb": 0.0}, "lowest_empty_state_shares": {"Si": 0.0, "O": 0.17, "Hf": 0.73, "Eu": 0.1, "Rb": 0.0}, "threshold_shift_V": -0.675, "largest_force_left_eV_per_angstrom": 0.395, "dopants": {"Eu": {"effective_coordination_number": 5.01, "oxygen_bond_angstrom": 2.303, "share_of_its_oxygens_on_Si": 0.32, "share_of_its_oxygens_on_Hf": 0.75}, "Rb": {"effective_coordination_number": 7.95, "oxygen_bond_angstrom": 3.013, "share_of_its_oxygens_on_Si": 0.71, "share_of_its_oxygens_on_Hf": 0.59}}, "Si_O_Si_bridges": 42, "oxygens_on_one_Si": 11, "O_O_bonds": 0}, "structure_from_the_learned_potentials": {"cell_angstrom": [10.5, 10.5, 29.0], "elements": "Si O Si O O O O O O Si O O O O Si Si O Si O Si O O O O Si O Si Si O O Si O O Si Si Si O O O Si O Si O O O Si Si Si Si O O O O O O O O O O O Si Si O O Si O O Si O O O O Hf O O O O O O O O O O O Hf Hf Hf O Hf O O O O O Hf Hf O O Hf O Hf O O O Hf O O O O Hf Hf O O Hf O O O O Hf Hf O O Hf Hf O O Hf O O Hf O O O Hf Hf O O O Hf O Hf O Hf O Eu Eu O Eu Eu O O O O Eu Rb O O O O O Eu Rb", "tags": "111010101100101011100001100001100000100110101101111001101110001000011100111121222112111212221112212122221211222122212111211211122111122112212222111111111111111111", "positions_angstrom": [[1.708, 10.328, 13.311], [8.607, 9.02, 11.498], [3.334, 8.335, 11.672], [9.895, 1.526, 6.179], [4.6, 3.21, 10.309], [2.95, 8.216, 5.457], [3.008, 9.409, 12.871], [3.954, 6.67, 8.882], [5.649, 2.531, 12.672], [9.625, 10.428, 11.618], [7.539, 0.433, 5.411], [5.524, 9.154, 5.382], [1.993, 7.484, 11.522], [8.316, 4.594, 7.823], [6.981, 9.189, 10.888], [4.426, 3.384, 8.705], [3.214, 3.578, 12.437], [7.265, 3.907, 8.807], [10.441, 0.602, 10.309], [0.412, 2.685, 6.722], [1.203, 8.597, 7.368], [1.874, 0.763, 8.347], [1.94, 2.366, 6.306], [7.613, 3.247, 10.122], [5.52, 6.52, 13.089], [10.326, 4.081, 6.157], [7.068, 9.426, 5.852], [8.041, 10.284, 8.452], [0.317, 2.795, 8.351], [6.121, 8.179, 9.821], [0.274, 3.949, 14.307], [9.375, 7.399, 7.403], [2.1, 6.208, 6.951], [9.219, 7.242, 5.785], [4.06, 9.236, 6.112], [2.875, 1.327, 7.157], [9.353, 3.177, 14.552], [3.12, 4.274, 8.377], [8.546, 5.795, 5.46], [4.758, 3.588, 11.902], [6.118, 9.727, 12.08], [1.636, 7.568, 6.179], [7.099, 6.856, 13.283], [5.764, 4.244, 8.352], [5.354, 5.059, 12.348], [1.859, 2.775, 12.092], [8.265, 1.59, 6.288], [4.592, 8.18, 9.113], [0.728, 6.924, 10.661], [1.68, 2.518, 10.502], [7.435, 10.402, 9.893], [0.289, 7.352, 5.252], [3.415, 0.221, 6.113], [10.139, 6.514, 11.759], [3.695, 8.97, 10.224], [9.588, 9.929, 8.116], [4.569, 7.464, 12.188], [1.916, 1.322, 12.785], [8.773, 1.036, 12.35], [7.849, 1.303, 7.866], [10.303, 8.498, 8.166], [2.657, 5.803, 8.426], [1.45, 5.92, 9.544], [7.112, 9.356, 7.484], [8.732, 4.411, 6.279], [4.313, 8.902, 7.663], [8.168, 8.371, 5.251], [0.892, 1.621, 9.397], [0.285, 9.758, 12.657], [0.074, 8.09, 9.694], [4.19, 2.051, 7.802], [7.878, 3.098, 5.786], [6.852, 10.314, 16.144], [2.503, 3.644, 17.881], [9.51, 6.598, 18.418], [3.44, 9.512, 17.482], [0.679, 4.07, 23.748], [4.073, 0.024, 19.938], [4.18, 4.07, 23.748], [0.68, 9.319, 23.749], [9.432, 1.66, 21.739], [1.386, 0.861, 17.662], [0.173, 2.952, 19.254], [7.68, 9.318, 23.748], [6.582, 6.471, 15.938], [5.191, 9.244, 18.623], [5.826, 6.307, 19.555], [4.181, 9.318, 23.748], [2.292, 6.692, 19.306], [5.931, 9.636, 21.929], [5.929, 1.663, 21.739], [9.431, 9.635, 21.928], [7.691, 5.478, 20.105], [8.459, 6.954, 15.772], [0.91, 2.822, 17.238], [2.43, 8.168, 23.319], [4.177, 6.878, 23.686], [1.31, 8.408, 19.416], [9.431, 2.919, 23.321], [0.025, 5.526, 14.613], [4.181, 5.503, 22.218], [7.682, 4.069, 23.749], [7.683, 6.877, 23.689], [4.182, 1.629, 23.696], [9.459, 4.7, 19.26], [2.43, 4.388, 21.93], [4.16, 7.651, 19.282], [5.942, 5.879, 17.699], [9.431, 4.383, 21.926], [5.931, 2.918, 23.322], [9.431, 8.168, 23.32], [7.834, 0.369, 20.145], [0.68, 6.877, 23.693], [4.182, 0.256, 22.223], [2.425, 6.914, 21.735], [3.966, 5.355, 20.114], [0.681, 1.628, 23.694], [9.414, 9.818, 18.181], [8.234, 3.164, 16.133], [10.406, 6.46, 16.516], [2.432, 1.666, 21.74], [8.0, 2.885, 19.021], [9.501, 1.187, 19.173], [2.43, 2.92, 23.323], [0.632, 0.39, 20.15], [9.793, 4.363, 17.199], [2.21, 10.126, 19.064], [5.932, 4.386, 21.93], [5.931, 6.911, 21.737], [6.367, 1.842, 19.566], [0.224, 8.103, 15.454], [0.79, 5.405, 20.089], [5.846, 8.553, 16.71], [7.682, 0.253, 22.221], [0.68, 5.505, 22.219], [1.341, 3.273, 15.312], [4.797, 2.856, 19.358], [7.681, 1.627, 23.691], [0.682, 0.256, 22.222], [4.929, 6.747, 14.638], [7.683, 5.502, 22.219], [9.434, 6.911, 21.737], [5.93, 8.168, 23.319], [2.432, 9.64, 21.931], [2.829, 3.329, 19.9], [10.353, 10.132, 16.165], [1.818, 10.254, 14.908], [9.275, 7.561, 13.623], [3.843, 8.985, 15.371], [5.372, 10.341, 14.833], [7.016, 1.744, 15.521], [0.666, 3.656, 12.745], [6.787, 8.137, 19.351], [9.013, 8.298, 19.656], [8.321, 4.333, 12.278], [1.709, 6.438, 17.455], [6.202, 0.502, 18.024], [9.472, 1.68, 17.074], [8.412, 9.835, 15.047], [6.938, 4.555, 15.616], [6.808, 0.897, 13.248], [4.307, 3.306, 15.617]]}, "structure_after_r2SCAN": {"cell_angstrom": [10.5, 10.5, 29.0], "elements": "Si O Si O O O O O O Si O O O O Si Si O Si O Si O O O O Si O Si Si O O Si O O Si Si Si O O O Si O Si O O O Si Si Si Si O O O O O O O O O O O Si Si O O Si O O Si O O O O Hf O O O O O O O O O O O Hf Hf Hf O Hf O O O O O Hf Hf O O Hf O Hf O O O Hf O O O O Hf Hf O O Hf O O O O Hf Hf O O Hf Hf O O Hf O O Hf O O O Hf Hf O O O Hf O Hf O Hf O Eu Eu O Eu Eu O O O O Eu Rb O O O O O Eu Rb", "tags": "111010101100101011100001100001100000100110101101111001101110001000011100111121222112111212221112212122221211222122212111211211122111122112212222111111111111111111", "positions_angstrom": [[1.758, 10.205, 13.222], [8.618, 8.936, 11.373], [3.306, 8.185, 11.6], [9.895, 1.526, 6.179], [4.574, 3.059, 10.273], [2.95, 8.216, 5.457], [3.007, 9.231, 12.802], [3.954, 6.67, 8.882], [5.434, 2.345, 12.717], [9.606, 10.366, 11.556], [7.539, 0.433, 5.411], [5.524, 9.154, 5.382], [1.944, 7.373, 11.473], [8.316, 4.594, 7.823], [6.994, 9.115, 10.815], [4.426, 3.384, 8.705], [3.106, 3.57, 12.374], [7.269, 3.926, 8.822], [10.407, 0.587, 10.269], [0.412, 2.685, 6.722], [1.203, 8.597, 7.368], [1.874, 0.763, 8.347], [1.94, 2.366, 6.306], [7.626, 3.257, 10.129], [5.364, 6.218, 13.006], [10.326, 4.081, 6.157], [7.068, 9.426, 5.852], [8.041, 10.284, 8.452], [0.317, 2.795, 8.351], [6.147, 8.116, 9.744], [0.095, 3.342, 14.254], [9.375, 7.399, 7.403], [2.1, 6.208, 6.951], [9.219, 7.242, 5.785], [4.06, 9.236, 6.112], [2.875, 1.327, 7.157], [9.199, 2.57, 14.551], [3.12, 4.274, 8.377], [8.546, 5.795, 5.46], [4.654, 3.418, 11.857], [6.115, 9.513, 12.042], [1.636, 7.568, 6.179], [6.906, 6.563, 13.388], [5.764, 4.244, 8.352], [5.349, 4.868, 12.114], [1.853, 2.607, 12.045], [8.265, 1.59, 6.288], [4.613, 8.157, 9.082], [0.671, 6.839, 10.604], [1.716, 2.434, 10.454], [7.38, 10.391, 9.873], [0.289, 7.352, 5.252], [3.415, 0.221, 6.113], [10.057, 6.356, 11.635], [3.713, 8.906, 10.215], [9.588, 9.929, 8.116], [4.492, 7.273, 12.165], [2.151, 1.156, 12.691], [8.676, 0.923, 12.263], [7.849, 1.303, 7.866], [10.303, 8.498, 8.166], [2.657, 5.803, 8.426], [1.415, 5.88, 9.483], [7.112, 9.356, 7.484], [8.732, 4.411, 6.279], [4.313, 8.902, 7.663], [8.168, 8.371, 5.251], [0.872, 1.596, 9.369], [0.289, 9.752, 12.587], [0.078, 8.077, 9.684], [4.19, 2.051, 7.802], [7.878, 3.098, 5.786], [6.801, 9.595, 15.925], [2.222, 3.493, 17.778], [9.467, 6.015, 18.215], [3.309, 8.832, 17.294], [0.584, 3.318, 23.434], [4.036, -0.709, 19.705], [4.085, 3.318, 23.434], [0.585, 8.567, 23.435], [9.337, 0.908, 21.425], [1.561, 0.507, 17.665], [-0.02, 2.341, 19.091], [7.585, 8.566, 23.434], [6.508, 5.9, 15.68], [5.09, 8.475, 18.363], [5.748, 5.578, 19.252], [4.086, 8.566, 23.434], [2.219, 5.954, 18.94], [5.836, 8.884, 21.615], [5.834, 0.91, 21.425], [9.336, 8.883, 21.614], [7.575, 4.693, 19.794], [8.354, 6.541, 15.678], [0.829, 2.335, 17.089], [2.335, 7.416, 23.005], [4.082, 6.126, 23.372], [1.306, 7.697, 19.154], [9.336, 2.167, 23.007], [-0.08, 4.919, 14.556], [4.086, 4.751, 21.904], [7.588, 3.317, 23.435], [7.588, 6.125, 23.375], [4.087, 0.876, 23.382], [9.422, 4.166, 19.049], [2.335, 3.635, 21.616], [4.081, 6.875, 18.983], [5.782, 5.195, 17.388], [9.336, 3.631, 21.612], [5.836, 2.166, 23.008], [9.336, 7.415, 23.006], [7.779, -0.311, 19.839], [0.586, 6.125, 23.379], [4.087, -0.496, 21.909], [2.33, 6.162, 21.421], [3.95, 4.577, 19.833], [0.586, 0.876, 23.38], [9.364, 9.269, 17.826], [8.096, 2.582, 16.213], [10.303, 5.964, 16.279], [2.337, 0.914, 21.427], [7.77, 2.13, 18.418], [9.431, 0.573, 18.912], [2.336, 2.168, 23.009], [0.45, -0.407, 19.863], [9.716, 3.821, 17.038], [2.166, 9.454, 18.875], [5.837, 3.634, 21.617], [5.836, 6.159, 21.423], [6.246, 1.081, 19.207], [0.176, 7.61, 15.169], [0.708, 4.775, 19.814], [5.748, 7.878, 16.46], [7.587, -0.499, 21.907], [0.585, 4.753, 21.905], [1.242, 2.633, 15.153], [4.71, 2.051, 18.715], [7.586, 0.875, 23.377], [0.587, -0.496, 21.908], [4.699, 6.161, 14.517], [7.588, 4.75, 21.905], [9.339, 6.159, 21.423], [5.836, 7.416, 23.005], [2.337, 8.887, 21.618], [2.814, 2.554, 19.593], [10.359, 9.7, 15.87], [1.838, 9.994, 14.809], [9.099, 7.395, 13.516], [3.713, 8.384, 15.146], [5.337, 9.765, 14.68], [6.949, 1.106, 15.615], [0.487, 3.193, 12.671], [6.697, 7.406, 19.068], [8.964, 7.776, 19.399], [8.228, 4.131, 12.409], [1.632, 5.998, 17.08], [6.125, -0.325, 17.793], [9.583, 1.144, 16.85], [8.385, 9.34, 14.713], [6.975, 4.007, 15.392], [6.724, 0.727, 13.268], [4.171, 3.058, 15.687]]}, "run_times": ["melt and quench of 2 cells with the learned potential PET-MAD, 64 runs (162 atoms): 2,958 to 5,435 s each on 4 vCPUs (AMD EPYC, Intel Xeon).", "r²SCAN relaxation in VASP, 127 runs (162 atoms): 1,085 to 6,194 s each on 16 vCPUs (AMD EPYC, Intel Xeon).", "HSE06 single point in VASP, 4 runs (162 atoms): 1,265 to 1,934 s each on 16 vCPUs (AMD EPYC, Intel Xeon)."]}